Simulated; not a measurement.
{"formula": "Cs2CuCl4", "space_group": "Pnma", "property": "the thermal expansion, the Grüneisen parameter, and the volume and bulk modulus when warm", "method": {"name": "quasi-harmonic phonons, starting from the crystal as relaxed in r²SCAN+rVV10", "program": "The DFT code; the learned potential PET-OMat; the learned potential PET-MAD", "settings": {"functional": "PBEsol", "axes": false}, "run_in": "PBEsol", "in_general": "Phonons at a few wavevectors are calculated with the crystal pulled and pushed, after relaxing it in the chosen functional. Grüneisen's relation gives the expansion, at the volume of 0 K. Further anharmonicity and magnetic disorder are left out. For 50 simple crystals at 300 K, PBEsol and r²SCAN were typically 5–10% off measurement, and one time in ten a quarter off (Adachi, 2009; Corruccini and Gniewek, 1961; others). The DFT code gives the forces and stresses. Our own scripts take the compliance and the phonons by finite differences, and sum over the modes. Learned potentials, on structures that they relaxed, usually guide the choice of wavevectors and swelling."}, "caution": "Some of these results are doubtful; see the notes after them.", "values": {"mean_linear_thermal_expansion_at_300_K_by_PBEsol_in_10⁻⁶/K": null, "mean_linear_thermal_expansion_from_300_to_1000_K_by_PBEsol_in_10⁻⁶/K": null, "mean_Grüneisen_parameter_at_300_K_by_PBEsol": null, "thermal_pressure_coefficient_at_300_K_by_PBEsol_in_MPa/K": null, "Reuss_bulk_modulus_at_300_K_by_PBEsol_in_GPa": null, "heat_capacity_at_constant_pressure_at_300_K_by_PBEsol_in_J/(K·mol_of_atoms)": null, "volume_at_300_K_with_vibrations_by_PBEsol_in_Å³_per_atom": null, "mean_linear_thermal_expansion_at_300_K_in_the_full_quasi-harmonic_approximation_by_PBEsol_in_10⁻⁶/K": null, "share_of_the_positive_part_of_the_expansion_at_300_K_that_modes_with_a_negative_Grüneisen_parameter_cancel_by_PBEsol_in_%": null}, "structure": {"cell": {"a": 9.673, "b": 7.49, "c": 12.2}, "sites": [["Cs", "4c", 0.0091, 0.25, 0.1702], ["Cs", "4c", 0.1323, 0.25, 0.6059], ["Cu", "4c", 0.2308, 0.25, 0.9189], ["Cl", "4c", 0.0031, 0.25, 0.8787], ["Cl", "4c", 0.3491, 0.25, 0.077], ["Cl", "8d", 0.2067, 0.0167, 0.357]], "relaxed_in": "r²SCAN+rVV10", "starting_structure": "a measured one from the Crystallography Open Database"}, "notes_on_the_results": {"notes": ["Thermal expansion, quasi-harmonic to first order, in the DFT code with PBEsol, after relaxing the crystal again in that method, to 31.74 Å³ per atom. Its largest moment there is 0.49 μB, where r²SCAN+rVV10 gave 0.58. The expansion isn't settled, since some modes change so steeply with strain that the approximation fails by 300 K, as it does near a soft mode or in a very anharmonic crystal. The mode most at fault lies at 5 cm⁻¹, with 59% of its kinetic energy on Cs, and has a Grüneisen parameter of 64.6. Taken at face value it gives a mean linear coefficient of 130 × 10⁻⁶/K. The numbers that follow may be far off, and aren't counted as results. The phonons are frozen waves at 2 special wavevectors, in supercells of up to 56 atoms, with the crystal pulled and pushed by up to 0.8%. The wavevectors were chosen from the lattice alone, since none of the learned potentials could guide the choice.", "At 300 K the mean linear coefficient is 130 × 10⁻⁶/K. The mean coefficient is 126 at 100 K and 129 at 200 K. By 400 K its mean length has changed by over 1.7%, beyond which this first-order theory isn't trusted. At face value, and if the crystal stays solid, it gives 131 at 400 K, 131 at 500 K, 131 at 700 K, 131 at 1000 K, 131 at 1300 K and an average of 131 from 300 to 1000 K, which isn't counted as a result. The modes and the stiffness are kept as at 0 K, so a real crystal's coefficient usually rises further when hot.", "At 300 K the coefficient is the mean Grüneisen parameter, 3.89, times the heat capacity, 1.25 J/(K cm³), over three times the bulk modulus, 12.4 GPa by Reuss's bound, all at the volume that zero-point motion gives at 0 K. The first two multiply to the thermal pressure coefficient, by which the pressure rises at fixed volume: 4.85 MPa/K. The full quasi-harmonic approximation, which lets the crystal soften as it swells, runs away by 300 K. Here the full approximation takes each frequency as a straight line in the strain. In our test on seven cubic crystals, a fifth to a third of its rise over the first-order value came from that simplification.", "The lowest third of the modes, at 33 cm⁻¹ on average and with 61% of their kinetic energy on Cs, have a Grüneisen parameter of 8.97, and add 104 × 10⁻⁶/K to the mean coefficient. For the middle third (81 cm⁻¹, 61% on Cl) those are 1.93 and 22.0, and for the highest (216 cm⁻¹, 78% on Cl) 0.43 and 4.6. Each parameter may be off by 0.4 or more. No mode at these wavevectors has a negative Grüneisen parameter.", "Zero-point motion changes the static crystal's volume by +0.87%, and warming to 300 K by a further +11.63%, which makes 35.74 Å³ per atom. That takes the bulk modulus from the static crystal's 13.0 GPa to 4.9. The heat capacity at 300 K is 24.0 J/(K·mol of atoms) at constant volume, and 35.0 at constant pressure.", "The calculated modes' frequencies follow, in cm⁻¹ at the volume of 0 K, with each one's Grüneisen parameter under an even pressure in brackets. At q = (0, 0, 1/2), which stands for 50.0% of the zone: 2 (155), 2 (148), 2 × 13 (12), 16 (1.94), 16 (1.92), 22 (7.22), 22 (7.24), 28 (3.12), 28 (3.13), 28 (4.34), 29 (4.34), 32 (2.94), 32 (2.95), 2 × 35 (3.96), 40 (2.34), 40 (2.32), 42 (3.61), 42 (3.62), 42 (2.11), 42 (2.15), 46 (2.06), 46 (2.05), 2 × 46 (1.82), 2 × 48 (2.29), 2 × 49 (2.11), 2 × 56 (1.52), 65 (2.06), 65 (2.07), 66 (2.18), 66 (2.19), 2 × 69 (1.81), 2 × 70 (2.24), 75 (2.30), 75 (2.31), 81 (2.77), 81 (2.75), 83 (1.43), 83 (1.38), 85 (2.64), 85 (2.66), 2 × 99 (1.81), 2 × 101 (2.01), 2 × 118 (0.36), 2 × 124 (0.05), 2 × 125 (0.02), 125 (0.62), 126 (0.63), 2 × 126 (0.34), 2 × 129 (0.46), 2 × 137 (0.42), 141 (0.40), 141 (0.41), 2 × 234 (0.65), 2 × 241 (0.58), 2 × 282 (0.35), 2 × 284 (0.54), 2 × 289 (0.48), 293 (0.33), 293 (0.34), 304 (0.45), 3 × 304 (0.46). At q = (0, 1/2, 1/2), which stands for 50.0% of the zone: 2 × 15 (11), 18 (8.79), 18 (8.75), 2 × 22 (3.80), 2 × 26 (3.00), 2 × 29 (2.50), 2 × 31 (3.32), 2 × 36 (2.34), 40 (1.44), 40 (1.45), 43 (1.53), 43 (1.54), 2 × 43 (1.41), 45 (2.23), 45 (2.24), 2 × 49 (2.71), 2 × 50 (2.54), 51 (2.07), 51 (2.06), 58 (2.94), 58 (2.72), 59 (2.33), 59 (2.11), 2 × 63 (2.43), 2 × 64 (2.39), 69 (2.13), 69 (2.14), 2 × 69 (2.79), 79 (2.87), 79 (2.86), 2 × 82 (2.53), 86 (1.87), 86 (1.89), 86 (2.38), 86 (2.37), 94 (1.73), 94 (1.72), 96 (1.45), 96 (1.44), 113 (0.46), 113 (0.48), 113 (0.50), 113 (0.49), 130 (0.48), 130 (0.47), 2 × 131 (0.30), 2 × 133 (0.44), 2 × 134 (0.35), 2 × 136 (0.35), 2 × 141 (0.41), 2 × 232 (0.67), 2 × 233 (0.66), 2 × 277 (0.34), 2 × 278 (0.34), 2 × 287 (0.35), 2 × 288 (0.36), 2 × 316 (0.53), 2 × 322 (0.51). Here q is in the reciprocal axes of the conventional cell.", "In DFT the crystal is stable at the wavevectors that were calculated, at the volume that it has at rest. But in the learned potential PET-OMat, which relaxes the structure in place of DFT, the crystal has an imaginary mode of 8i cm⁻¹ at rest or under a slight strain. None of the distortions that DFT tried, frozen in with nothing relaxed, lowers its energy noticeably. If it has a very soft mode after all, DFT's wavevectors miss what that adds. Left out are defects, melting and other changes of phase, and any anharmonicity beyond the modes' shift with strain. The spins keep their order at 0 K, so what its loss does to the volume, which makes Invar and other magnets shrink, is left out too."], "on_the_method": {"caveats": ["The full quasi-harmonic approximation, which lets the crystal soften as it swells, runs away by 300 K. Here the full approximation takes each frequency as a straight line in the strain. In our test on seven cubic crystals, a fifth to a third of its rise over the first-order value came from that simplification.", "Its ground state is ferrimagnetic by opposed spins, unequal in size or number, on sites that are all alike in the starting structure."]}}, "run_times": {"this_calculation": ["PBEsol single point (28 atoms, 12 k-points, spin-polarised): 55 s on 4 vCPUs (AMD EPYC).", "PBEsol single point, 310 runs (spin-polarised): from 28 s (56 atoms, 12 k-points) to 9.7 min (56 atoms, 36 k-points) on 16 vCPUs, summing to 10 h.", "PBEsol relaxation (28 atoms, 24 k-points, spin-polarised, 6 steps): 35 s on 16 vCPUs (AMD EPYC).", "The learned potential PET-OMat, relaxation, and quasi-harmonic phonons in supercells (28-atom unit cell): 2.4 min on 4 vCPUs (AMD EPYC).", "The learned potential PET-OMat, search for soft phonons and shears in small supercells, with nothing relaxed (28-atom unit cell, 8 irreducible q-points): 49 s on 4 vCPUs (AMD EPYC).", "The learned potential PET-MAD, search for soft phonons and shears in small supercells, with nothing relaxed (28-atom unit cell, 8 irreducible q-points): 76 s on 4 vCPUs (AMD EPYC).", "Together these used 160 vCPU-hours."]}}